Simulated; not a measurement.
{"formula": "LaAl3O6", "space_group": "C2/c", "property": "effective masses", "method": {"name": "r²SCAN without spin–orbit coupling or phonons, as the bare bands' conductivity masses, averaged over each edge's carriers at 300 K", "program": "The DFT code and BoltzTraP2 26.3.1", "known_error": "In our tests against HSE06 with spin–orbit coupling, r²SCAN's mean masses were 8% off for the electrons of 12 semiconductors and 13% off for the holes of nine, which were mostly too light."}, "notes": ["A carrier's mass is the harmonic mean over directions.", "The distance to the next band is the least at one k-point, among the states within 0.1 eV of the edge.", "Coordinates of k are in the reciprocal axes of the conventional cell.", "The remaining notes are on the crystal's structure and ground state.", "The gap in r²SCAN is typically 20 to 30% too narrow, by our tests."], "values": {"electron_mass_mₑ": 0.49, "electron_masses_by_direction_mₑ": {"at 7° from the normal to the bc plane": 0.48, "along b": 0.49, "at 7° from c": 0.51}, "electron_density_of_states_mass_mₑ": 0.48, "effective_density_of_conduction_states_at_300_K_per_cm3": 8.4e+18, "conduction_bottom_at": "Γ", "distance_to_the_next_conduction_band_eV": 0.81, "hole_mass_mₑ": 3.0, "hole_masses_by_direction_mₑ": {"at 11° from a": 1.8, "at 11° from the normal to the ab plane": 2.9, "along b": 11}, "hole_density_of_states_mass_mₑ": 3.3, "effective_density_of_valence_states_at_300_K_per_cm3": 1.5e+20, "valence_top_at": "zone-boundary point k = (1, 0, 0)", "distance_to_the_next_valence_band_eV": 0.06}, "structure": {"cell": {"a": 10.789, "b": 8.885, "c": 6.231, "beta": 119.05}, "sites": [["La", "4e", 0, 0.1852, 0.25], ["Al", "4e", 0, 0.8083, 0.25], ["Al", "8f", 0.2044, 0.4411, 0.1755], ["O", "8f", 0.103, 0.2842, 0.0215], ["O", "8f", 0.1097, 0.0805, 0.6807], ["O", "8f", 0.1727, 0.4292, 0.4356]], "relaxed_in": "r²SCAN", "starting_structure": "a calculated one from the Alexandria database"}, "ground_state": {"method": "r²SCAN", "program": "dft", "energy_above_hull_meV_per_atom": 103, "magnetic_order": "none"}, "run_times": {"this_property": ["r²SCAN single point with band energies, 5 runs (20 atoms, 36 k-points): from 7 s (bands at 66 k-points) to 25 s (bands at 285 k-points) on 16 vCPUs, summing to 65 s.", "BoltzTraP2, band interpolation and Boltzmann transport (20 atoms, 5 bands, 435 irreducible k-points): 8 s on 4 vCPUs (AMD EPYC).", "Together these used 18 vCPU-minutes."]}}